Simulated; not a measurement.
{"formula": "CsMo(SO4)2", "space_group": "P-3", "property": "orbital make-up of the electronic states", "method": {"name": "r²SCAN+U (U = 2.7 eV on Mo), with Löwdin's projections of the states", "program": "our DFT code", "known_error": "In our tests on eleven compounds of Cr to Ni, VASP's U, which acts on other orbitals than our DFT code's, gave the d states 1 to 9 points more of the valence edge, in one made the lowest empty state another band's, and moved the d states' centre up by up to 0.4 eV and the anion's p down by up to 0.6 in the five where those were compared, while another choice of orbitals often changes a share by 10 to 60% of itself."}, "notes": ["Our DFT code projects the states on free atoms' orbitals, made orthogonal by Löwdin's method, and our own script averages over energy, so counts and shares are approximate.", "A shell's centre is the mean energy of the middle 80% of its filled states, over all its element's atoms, and its marks are the means around their 10% and 90% points. Its count includes its share of the bonds, so a formally empty shell has one too.", "What a shell has below the lowest energy that is counted, as in the 2s bands of N, O and F, is left out, so its count can be short.", "Energies are from the valence-band top, and states are counted down to −12 eV, or −17 for Cs 5p. A shell may have gaps between its marks, so its centre is a mean and needn't be a level. Weight in a distant band can pull a mark far out, and the centre too.", "The U lowers the filled states of the shell that it acts on and raises the empty ones, so these figures depend on its size.", "The shares of the highest filled and the lowest empty state are means over any states that are degenerate with them. Those within 0.3 eV can differ, since a flatter band nearby can outweigh that state.", "The rest of the states lies in shells that aren't named, such as most elements' outer s, or in no orbital, as between the atoms. Most metals' empty p shells aren't projected on, so their neighbours' counts and shares take in part of that weight.", "The empty d shell of Cs isn't projected on, so the other atoms' shares take in part of that weight.", "These states are calculated without spin–orbit coupling, which would split Cs 5p.", "The remaining notes are on the crystal's structure and ground state.", "The gap in r²SCAN+U may be too narrow, but a U on Mo or W can also open a gap in a crystal that is really a metal.", "r²SCAN+U can choose the wrong magnetic order, or give one to a crystal that really has none."], "caution": "The crystal's structure or ground state is in some doubt; see the notes after the results.", "structure": {"cell": {"a": 4.967, "c": 8.938}, "sites": [["Cs", "1a", 0, 0, 0], ["Mo", "1b", 0, 0, 0.5], ["S", "2d", "1/3", "2/3", 0.3014], ["O", "2d", "1/3", "2/3", 0.139], ["O", "6g", 0.0683, 0.3701, 0.3576]], "relaxed_in": "r²SCAN+U (U = 2.7 eV on Mo)", "starting_structure": "a calculated one from the Alexandria database"}, "values": {"filled_shells": {"Cs 5p": {"electrons_per_atom": 6.0, "centre_eV": -6.58, "lower_mark_eV": -7.1, "upper_mark_eV": -5.5}, "Mo 4d": {"electrons_per_atom": 4.0, "centre_eV": -2.71, "lower_mark_eV": -7.7, "upper_mark_eV": -0.2}, "S 3p": {"electrons_per_atom": 1.2, "centre_eV": -7.34, "lower_mark_eV": -8.3, "upper_mark_eV": -4.3}, "O 2p": {"electrons_per_atom": 4.9, "centre_eV": -4.08, "lower_mark_eV": -8.2, "upper_mark_eV": -1.6}}, "shares_within_0.3_eV_of_the_valence_band_top_percent": {"Mo 4d": 50, "O 2p": 47, "S 3p": 1, "the rest": 2}, "shares_within_0.3_eV_of_the_conduction_band_bottom_percent": {"Mo 4d": 76, "O 2p": 10, "S 3p": 3, "the rest": 11}, "shares_of_the_highest_filled_state_percent": {"O 2p": 49, "Mo 4d": 49, "the rest": 2}, "shares_of_the_lowest_empty_state_percent": {"Mo 4d": 85, "O 2p": 5, "S 3p": 2, "the rest": 8}, "other_spins_edge_below_the_valence_band_top_eV": 1.43, "other_spins_edge_above_the_conduction_band_bottom_eV": 0.14, "top_and_bottom_have_opposite_spins": true}, "ground_state": {"method": "r²SCAN+U", "program": "our DFT code", "energy_above_hull_meV_per_atom": 0, "magnetic_order": "ferromagnetic", "kind_of_order_is_decided_in_this_method": false}, "notes_on_the_results": {"notes": ["The highest energy at which Cs 5p holds most of the states is −6.11 eV, and the next band begins 0.75 eV above that.", "The remaining notes are on the crystal's structure and ground state.", "The magnetic order is undecided, since the lowest states are too close to rank with confidence."]}, "run_times": {"this_property": ["Our DFT code, r²SCAN+U single point with density of states (12 atoms, 108 k-points, 1,183-point k-mesh for the density of states, spin-polarised): 35 s on 16 vCPUs (Intel Xeon)."]}}